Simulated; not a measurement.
{"material": "P-3m1 PtTe₂(0001) on Fm-3m Ir(111)", "family": "joints between two conductors", "design": {"substrate": "Ir", "film": "PtTe2", "fit": 1}, "method": "One abrupt interface between two stoichiometric slabs in vacuum, at 0 K, with the film strained to the substrate. Indices are on the axes of each space group's standard setting. Each crystal was relaxed beforehand in r²SCAN+rVV10 in VASP. The learned potential PET-MAD ranked its faces and endings, and with D3 chose the arrangement, and but for magnetic metals and some other magnets set the film's thinning and inner displacements and each slab's far face, which DFT holds as they are. r²SCAN+rVV10 in our DFT code (PAW, 480 eV, dipole correction) relaxed up to 6 Å on each side of the interface, and the same atoms of each slab alone, for up to three pairs of endings. The values are those of the pair with the highest work of separation less the cost of its two cuts, which is the potential's less what the bare slabs gain in DFT.", "check_against_measurements": {"summary": "The works were compared with published values for 30 pairs. The 6 pairs of solid elements, whose values rest on estimated surface energies, were 0.27 J/m² off (root mean square), but the 24 of a metal on a carbide, nitride or boride, mostly measured as liquid drops and then raised by 28% (the median by which the solid metals' calculated surface energies exceed their liquids' measured surface tensions), were 1.3 J/m² too high on average, and their differences hardly beat predicting none (1.15 against 1.26 J/m²). The work functions of 41 faces, nearly all of elements, were 0.31 eV off, and 0.11 eV too low on average. Works between other compounds, and the distance, are unchecked. About a fifth of the library was added after this comparison: most of its magnets, ordered alloys and semimetals, every crystal of over 24 atoms, and those with Pr, Nd or a noble gas.", "properties": {"work of separation": {"bar": "missed, with an error in a change of 1.18 J/m², against a bar of 0.45 and 1.44 for predicting no change", "least_change_taken_as_resolved": "1.45 J/m²"}, "contact potential": {"bar": "missed, with an error in a change of 0.41 eV, against a bar of 0.30 and 0.82 for predicting no change", "least_change_taken_as_resolved": "0.45 eV"}}}, "warnings": ["Nothing tests how far the two crystals would react in time, or whether this interface could be grown. Other faces, endings or oxygen contents can give very different values."], "substrate": {"formula": "Ir", "space_group": "Fm-3m", "lattice_lengths_A": [3.833, 3.833, 3.833], "face": "(111)", "cells_in_the_ending": 1, "outer_planes_before_relaxing": "Ir, Ir at 2.2 Å", "bare_work_function_eV": 5.63}, "film": {"formula": "PtTe2", "space_group": "P-3m1", "lattice_lengths_A": [4.042, 4.042, 5.304], "face": "(0001)", "cells_in_the_ending": 1, "outer_planes_before_relaxing": "Te, Pt at 1.4 Å, Te at 2.7 Å", "on_the_relaxed_bare_face": "each element's outermost atom lies at a depth of 0.0 Å for Te and 1.4 Å for Pt", "note": "The lattice lengths are the unstrained crystal's, and the bare levels the strained film's.", "bare_work_function_eV": 4.49}, "fit": "4 cells of PtTe₂(0001) on 9 of Ir(111), with [1-210] along [10-1], in 57.2 Å² and 90 atoms; the film is strained by +0.6% and +0.6% in the plane and −0.7% along its normal", "values": {"work_of_separation_J_per_m2": 2.04, "shortest_distance_across_A": 2.57, "contact_potential_eV": -1.14}, "standard_errors": {}, "definitions": {"work_of_separation_J_per_m2": "The energy to part the interface into two relaxed slabs, with the film still strained.", "shortest_distance_across_A": "The shortest distance between an atom of the substrate and one of the film.", "contact_potential_eV": "The film's work function less the substrate's, on the bare faces that join."}, "search": ["the learned potential PET-MAD, with D3's dispersion, relaxed 32 placings, and has a work of separation of 1.93 J/m² for this one", "PtTe₂ ends, before relaxing and in one cell of its face, in Te, Pt at 1.4 Å, Te at 2.7 Å"], "other_endings": [], "bonding": "shortest distance across 2.57 Å (Te–Ir, the film's atom first); contacts within 1.17 times their covalent radii and 0.7 Å of both atoms' shortest: Te–Ir 14.0 per nm² at 2.57–3.25 Å", "structure": {"cell_A": [[8.13, 0.0, 0.0], [-4.065, 7.041, 0.0], [0.0, 0.0, 40.32]], "symbols": "Ir Ir Ir Ir Ir Ir Ir Ir Ir Ir Ir Ir Ir Ir Ir Ir Ir Ir Ir Ir Ir Ir Ir Ir Ir Ir Ir Ir Ir Ir Ir Ir Ir Ir Ir Ir Ir Ir Ir Ir Ir Ir Ir Ir Ir Ir Ir Ir Ir Ir Ir Ir Ir Ir Te Pt Te Te Pt Te Te Pt Te Te Pt Te Te Pt Te Te Pt Te Te Pt Te Te Pt Te Te Pt Te Te Pt Te Te Pt Te Te Pt Te", "substrate_atoms": 54, "positions_from_the_learned_potential_A": [[1.36, 0.78, 6.8], [0.0, 1.56, 8.96], [0.0, 0.0, 11.16], [1.35, 0.78, 13.39], [0.01, 1.57, 15.62], [4.06, 7.04, 17.8], [0.0, 3.13, 6.8], [-1.35, 3.91, 8.96], [-1.36, 2.35, 11.16], [-0.0, 3.13, 13.39], [-1.34, 3.9, 15.59], [6.77, 2.35, 17.8], [-1.35, 5.48, 6.8], [-2.71, 6.26, 8.96], [-2.71, 4.69, 11.16], [-1.36, 5.48, 13.41], [-2.71, 6.28, 15.59], [-2.71, 4.7, 17.73], [4.07, 0.78, 6.8], [2.71, 1.56, 8.96], [2.71, -0.0, 11.16], [4.06, 0.78, 13.41], [2.7, 1.57, 15.62], [-1.35, 7.04, 17.8], [2.71, 3.13, 6.8], [1.36, 3.91, 8.96], [1.36, 2.35, 11.16], [2.71, 3.13, 13.39], [1.36, 3.9, 15.62], [1.36, 2.35, 17.83], [1.36, 5.48, 6.8], [0.0, 6.26, 8.96], [-0.0, 4.69, 11.16], [1.35, 5.48, 13.41], [-0.0, 6.26, 15.59], [-0.0, 4.7, 17.8], [6.78, 0.78, 6.8], [5.42, 1.56, 8.96], [5.42, -0.0, 11.16], [6.77, 0.78, 13.41], [5.42, 1.57, 15.58], [5.42, 0.0, 17.73], [5.42, 3.13, 6.8], [4.07, 3.91, 8.96], [4.07, 2.35, 11.16], [5.42, 3.13, 13.4], [4.05, 3.9, 15.59], [4.07, 2.35, 17.8], [4.07, 5.48, 6.8], [2.71, 6.26, 8.96], [2.71, 4.69, 11.16], [4.06, 5.48, 13.41], [2.71, 6.26, 15.58], [2.72, 4.7, 17.8], [-2.7, 7.04, 33.52], [-0.67, 1.17, 32.15], [1.36, 2.35, 30.81], [1.36, 0.01, 28.18], [-0.67, 1.18, 26.82], [1.36, 2.35, 25.47], [-2.71, 7.0, 22.94], [7.44, 1.17, 21.63], [1.36, 2.35, 20.37], [3.4, 3.52, 33.52], [1.36, 4.69, 32.15], [3.4, 5.87, 30.81], [3.39, 3.53, 28.18], [1.36, 4.7, 26.82], [3.39, 5.87, 25.47], [3.43, 3.55, 22.94], [1.36, 4.71, 21.63], [3.4, 5.86, 20.14], [1.36, 7.04, 33.52], [3.4, 1.17, 32.15], [5.43, 2.35, 30.81], [5.43, 0.01, 28.18], [3.39, 1.18, 26.82], [5.43, 2.35, 25.47], [5.42, 0.0, 22.94], [3.4, 1.17, 21.63], [5.42, 2.36, 20.13], [-0.67, 3.52, 33.52], [-2.7, 4.69, 32.15], [-0.67, 5.87, 30.81], [-0.67, 3.53, 28.18], [-2.7, 4.7, 26.82], [-0.67, 5.87, 25.47], [-0.72, 3.55, 22.94], [-2.71, 4.7, 21.52], [-0.69, 5.87, 20.14]], "relaxed_positions_A": [[1.36, 0.78, 6.8], [0.0, 1.56, 8.96], [0.0, 0.0, 11.16], [1.37, 0.77, 13.39], [0.0, 1.57, 15.6], [4.07, 7.05, 17.78], [0.0, 3.13, 6.8], [-1.35, 3.91, 8.96], [-1.36, 2.35, 11.16], [0.01, 3.12, 13.39], [-1.36, 3.91, 15.58], [6.77, 2.36, 17.79], [-1.35, 5.48, 6.8], [-2.71, 6.26, 8.96], [-2.71, 4.69, 11.16], [-1.34, 5.47, 13.38], [-2.71, 6.26, 15.58], [-2.72, 4.7, 17.73], [4.07, 0.78, 6.8], [2.71, 1.56, 8.96], [2.71, 0.0, 11.16], [4.07, 0.78, 13.39], [2.71, 1.56, 15.61], [-1.37, 7.04, 17.79], [2.71, 3.13, 6.8], [1.36, 3.91, 8.96], [1.36, 2.35, 11.16], [2.72, 3.12, 13.39], [1.36, 3.91, 15.6], [1.35, 2.35, 17.83], [1.36, 5.48, 6.8], [0.0, 6.26, 8.96], [0.0, 4.69, 11.16], [1.36, 5.47, 13.39], [0.0, 6.26, 15.59], [-0.01, 4.69, 17.79], [6.78, 0.78, 6.8], [5.42, 1.56, 8.96], [5.42, 0.0, 11.16], [6.78, 0.78, 13.39], [5.42, 1.56, 15.59], [5.41, 0.0, 17.8], [5.42, 3.13, 6.8], [4.07, 3.91, 8.96], [4.07, 2.35, 11.16], [5.43, 3.12, 13.38], [4.07, 3.92, 15.58], [4.06, 2.36, 17.79], [4.07, 5.48, 6.8], [2.71, 6.26, 8.96], [2.71, 4.69, 11.16], [4.07, 5.48, 13.38], [2.7, 6.26, 15.59], [2.71, 4.69, 17.78], [-2.67, 7.01, 33.5], [-0.63, 1.15, 32.13], [1.4, 2.32, 30.78], [1.4, -0.02, 28.15], [-0.64, 1.15, 26.8], [1.4, 2.33, 25.45], [-2.71, 6.96, 22.91], [7.44, 1.17, 21.67], [1.34, 2.36, 20.4], [3.43, 3.49, 33.5], [1.4, 4.67, 32.13], [3.43, 5.84, 30.78], [3.43, 3.5, 28.15], [1.4, 4.67, 26.8], [3.43, 5.85, 25.45], [3.46, 3.56, 22.91], [1.35, 4.71, 21.67], [3.35, 5.89, 20.09], [1.4, 7.01, 33.5], [3.43, 1.15, 32.13], [5.46, 2.32, 30.78], [5.46, -0.02, 28.15], [3.43, 1.15, 26.8], [5.46, 2.33, 25.45], [5.41, 0.01, 22.95], [3.4, 1.17, 21.64], [5.41, 2.33, 20.09], [-0.63, 3.49, 33.5], [-2.67, 4.67, 32.13], [-0.64, 5.84, 30.78], [-0.64, 3.5, 28.15], [-2.67, 4.67, 26.8], [-0.64, 5.85, 25.45], [-0.75, 3.56, 22.93], [-2.71, 4.7, 21.46], [-0.67, 5.88, 20.09]], "largest_force_eV_per_A": 0.038}, "run_times": ["structure search with the learned potential PET-MAD and D3 (90 atoms): 97 s on 16 vCPUs (AMD EPYC).", "r²SCAN+rVV10 relaxation of a slab in our DFT code, 3 runs (36 to 90 atoms): 24 to 124 s each on 16 vCPUs (AMD EPYC).", "r²SCAN+rVV10 single point of a slab in our DFT code (90 atoms): 155 s on 60 vCPUs (AMD EPYC).", "r²SCAN+rVV10 single point of a slab in our DFT code, 2 runs (36 to 54 atoms): 48 to 85 s each on 16 vCPUs (AMD EPYC)."]}